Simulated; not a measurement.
{"formula": "C2H6KN4O4P", "space_group": "Fdd2", "property": "Seebeck coefficient against doping and temperature", "of": {"carriers": "electrons"}, "method": {"name": "Boltzmann equation at a constant relaxation time, on r²SCAN's bands with spin–orbit coupling and without rVV10", "program": "The DFT code and BoltzTraP2 26.3.1", "known_error": "In our only tests with gaps over 1 eV in r²SCAN, on three oxides and TiCoSb, whose gaps reach 2.2 eV, it fell short of all 14 measured coefficients, typically by a third."}, "notes": ["BoltzTraP2 interpolated the bands from 71 k-points that symmetry leaves distinct, and misses further points near the edges by about 1 meV.", "Each mass is that of one parabolic band with as many electrons and the same conductivity or Seebeck coefficient.", "The values without an axis are for grains of all orientations side by side.", "While one sign of carrier conducts, the coefficient depends on how the relaxation time changes with energy, and not on its length. The second set of values has scattering in proportion to the density of states, which in doped crystals missed measurements by more, nearly always falling short, and sometimes had the wrong sign.", "Doping only moves the Fermi level in the static crystal's bands, which is crude at 10²¹ per cm³. Phonon drag and polarons are left out, and whether the crystal can be so doped or so heated isn't calculated.", "The remaining notes are on the crystal's structure and ground state.", "The gap in r²SCAN+rVV10 is typically 20 to 30% too narrow, by our tests."], "caution": "Some of these results are doubtful; see the notes after them.", "values": {"net_doping_per_cm3": [1e+18, 1e+19, 1e+20, 1e+21], "seebeck_coefficient_microvolt_per_K": {"300 K": [-785, -587, -388, -189], "600 K": [-832, -634, -436, -236], "900 K": [-853, -654, -456, -256]}, "seebeck_coefficient_with_scattering_by_density_of_states_microvolt_per_K": {"300 K": [-820, -622, -424, -233], "600 K": [-881, -682, -484, -285], "900 K": [-903, -705, -506, -306]}, "seebeck_coefficient_by_axis_microvolt_per_K": {"a": {"300 K": [-780, -581, -382, -178], "600 K": [-815, -616, -418, -217], "900 K": [-834, -635, -436, -236]}, "b": {"300 K": [-783, -585, -387, -192], "600 K": [-842, -644, -445, -247], "900 K": [-860, -661, -463, -262]}, "c": {"300 K": [-839, -641, -443, -247], "600 K": [-882, -684, -485, -284], "900 K": [-898, -700, -502, -300]}}, "conductivity_over_relaxation_time_1e18_per_ohm_m_s": {"300 K": [0.0024, 0.024, 0.24, 2.2], "600 K": [0.0019, 0.019, 0.19, 1.9], "900 K": [0.0018, 0.018, 0.18, 1.8]}, "conductivity_over_relaxation_time_by_axis_1e18_per_ohm_m_s": {"a": {"300 K": [0.0042, 0.042, 0.42, 3.9], "600 K": [0.0031, 0.031, 0.31, 2.9], "900 K": [0.0026, 0.026, 0.26, 2.5]}, "b": {"300 K": [0.0024, 0.024, 0.23, 2.1], "600 K": [0.002, 0.02, 0.2, 2.0], "900 K": [0.0019, 0.019, 0.19, 1.9]}, "c": {"300 K": [0.00056, 0.0056, 0.056, 0.57], "600 K": [0.0007, 0.007, 0.07, 0.73], "900 K": [0.00081, 0.0081, 0.081, 0.83]}}, "fermi_level_above_the_conduction_band_bottom_eV": {"300 K": [-0.19, -0.13, -0.08, -0.01], "600 K": [-0.42, -0.3, -0.18, -0.05], "900 K": [-0.65, -0.47, -0.29, -0.11]}, "conductivity_mass_in_electron_masses": {"300 K": [12, 12, 12, 13], "600 K": [15, 15, 15, 15], "900 K": [16, 16, 16, 16]}, "seebeck_mass_in_electron_masses": {"300 K": [9.6, 9.6, 9.5, 8.7], "600 K": [6.9, 6.9, 6.9, 6.5], "900 K": [5.4, 5.4, 5.4, 5.1]}, "highest_power_factor_over_relaxation_time_1e10_W_per_m_K2_s": {"300 K": 7.8, "600 K": 10, "900 K": 11}, "doping_at_that_power_factor_per_cm3": {"300 K": 1e+21, "600 K": 1e+21, "900 K": 1e+21}, "seebeck_coefficient_at_that_power_factor_microvolt_per_K": {"300 K": -192, "600 K": -236, "900 K": -256}, "gap_of_these_bands_eV": 5.89}, "structure": {"cell": {"a": 10.336, "b": 12.542, "c": 10.842}, "sites": [["K", "8a", 0, 0, -0.0043], ["C", "16b", 0.0821, 0.1377, 0.7138], ["P", "8a", 0, 0, 0.3133], ["O", "16b", 0.0178, 0.3607, 0.28], ["O", "16b", 0.032, 0.1003, 0.245], ["N", "16b", 0.0981, 0.2987, 0.9497], ["N", "16b", 0.1219, 0.2288, 0.6562], ["H", "16b", 0.0281, 0.2941, 0.8848], ["H", "16b", 0.0669, 0.2939, 0.679], ["H", "16b", 0.1132, 0.4796, 0.2327]], "relaxed_in": "r²SCAN+rVV10", "starting_structure": "a calculated one from the Materials Project"}, "ground_state": {"method": "r²SCAN+rVV10", "program": "dft", "energy_above_hull_meV_per_atom": 30, "magnetic_order": "none"}, "notes_on_the_results": {"notes": ["The electrons are so heavy that they may hop rather than move in bands, which the calculation assumes.", "The bands have a gap of 5.89 eV, against a gap of 5.89 eV without spin–orbit coupling.", "Within 0.3 eV of their bottom, the conduction bands have minima at the zone-boundary point k = (0.5, 0.5, 0.5) (2 valleys), at the zone-boundary point k = (0, 0, 1) (one valley, 0.03 eV higher), at the zone-boundary point k = (0, 1, 0) (one valley, 0.06 eV higher) and at a point near k = (0, 0, 0.17) (2 valleys, 0.19 eV higher). Here k is in the reciprocal axes of the conventional cell. Valleys with a barrier of under 15 meV between them count as one.", "The highest power factor is sought among the dopings of 10¹⁷ to 10²¹ per cm³ that give the coefficient the carriers' own sign, and leave the Fermi level within 0.5 eV of the gap. At 600 and 900 K it is still rising at one of those limits."]}, "run_times": {"this_property": ["r²SCAN single point (36 atoms, 3×3×3 k-mesh): 21 s on 4 vCPUs (AMD EPYC).", "r²SCAN single point (36 atoms, 5×5×5 k-mesh): 23 s on 16 vCPUs (Intel Xeon).", "r²SCAN single point with band energies, 2 runs (36 atoms, 3×3×3 k-mesh): 16 s (bands at 53 k-points) and 19 s (bands at 60 k-points) on 16 vCPUs (AMD EPYC).", "r²SCAN+SOC single point with band energies, 2 runs (36 atoms, 3×3×3 k-mesh): 69 s (bands at 27 k-points) and 3.2 min (bands at 84 k-points) on 16 vCPUs (Intel Xeon).", "BoltzTraP2, band interpolation and Boltzmann transport (36 atoms, 32 bands, 71 irreducible k-points): 7 s on 4 vCPUs (AMD EPYC).", "BoltzTraP2, band interpolation and search for valleys (36 atoms, 32 bands, 71 irreducible k-points): 3 s on 4 vCPUs (AMD EPYC).", "Together these used 87 vCPU-minutes."]}}